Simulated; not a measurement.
{"formula": "TiSn9O20", "space_group": "C2/m", "property": "point defect", "of": {"defect": "Cl on O's site", "site": ["O", "4i", 0.0565, 0, 0.2469]}, "method": {"name": "HSE06 supercell at one k-point, with the atoms held where r²SCAN left them after a search in PBEsol, and corrected for its size", "program": "VASP 6.6.1, with our DFT code for the band gap and the permittivities, and pydefect 0.10.1 for the correction", "known_error": "Twenty donors' levels were 0.13 eV from measured ones on average, but the eight deeper than 0.1 eV were 0.3 off and the worst 1.2."}, "notes": ["But for a few atoms, the crystal's cell is nearly 5 copies of a smaller one. The smaller cell's bands and phonon branches are folded into this one's zone, so a gap may be direct, or a state or mode lie at Γ, only by that folding.", "Only the nearest neighbours are listed, so longer bonds may be left out.", "In such a compound of Ti, HSE06's gap may be too wide as well as too narrow, and the levels' depths err with it.", "The remaining notes are on the crystal's structure and ground state.", "The gap in r²SCAN is typically 20 to 30% too narrow, by our tests."], "caution": "Some of these results are doubtful; see the notes after them.", "structure": {"cell": {"a": 14.379, "b": 6.705, "c": 7.425, "beta": 92.48}, "sites": [["Ti", "2a", 0, 0, 0], ["Sn", "2c", 0, 0, 0.5], ["Sn", "4i", 0.1976, 0, 0.1988], ["Sn", "4i", 0.1994, 0, 0.7015], ["Sn", "4i", 0.3992, 0, 0.4013], ["Sn", "4i", 0.4012, 0, 0.9022], ["O", "4g", 0, 0.2987, 0], ["O", "4i", 0.0565, 0, 0.2469], ["O", "4i", 0.1329, 0, 0.9428], ["O", "4i", 0.2599, 0, 0.4554], ["O", "4i", 0.338, 0, 0.1451], ["O", "4i", 0.4618, 0, 0.6567], ["O", "8j", 0.1009, 0.1946, 0.5952], ["O", "8j", 0.1999, 0.3056, 0.1976]], "relaxed_in": "r²SCAN", "starting_structure": "a calculated one from the Materials Project"}, "values": {"host_band_gap_eV": 3.27, "stable_charges": [1, 0], "further_charges_may_be_stable": true, "transition_levels": [{"charges": "+1/0", "above_valence_band_eV": null, "below_conduction_band_eV": null}]}, "ground_state": {"method": "r²SCAN", "program": "our DFT code", "energy_above_hull_meV_per_atom": 11, "magnetic_order": "none"}, "notes_on_the_results": {"notes": ["Charges from +1 to −1 were calculated, in a supercell of 90 atoms whose images lie 10.0 Å apart. There, at one mean-value k-point, away from Γ, VASP relaxed twelve defect structures with PBEsol, and then, with r²SCAN, the best at each charge that the defect held. A relaxation stops, often at its first step in the second functional, once it is predicted to gain under 4 meV more in the first or 8 meV in the second, and that gain is counted. One that runs out of steps may have up to 50 meV left. The size correction (after Kumagai and Oba) uses a static permittivity of 12.7 to 17.0 by axis. Of three sites it is on the one that is lowest at a charge of +1, by 0.44 and 0.63 eV in PBEsol. Its other charges were started only there, and on another site its levels may differ. Of the eight sites that O has, only three were calculated.", "VASP then ran HSE06 on two of the defect's structures and on the perfect cell, with the atoms held. Those are the states that were stable in r²SCAN or might become so, and the hybrid hasn't tested any other charge. The valence-band top is the perfect cell's highest level, moved by r²SCAN's step from its k-point to the true top, and the gap of 3.3 eV is HSE06's by our DFT code. These values leave out spin–orbit coupling, which hardly changes the ground state's gap.", "As the Fermi level rises through the gap, the defect's charge goes from +1 to 0. (+1/0) isn't settled: at a charge of 0, the study in r²SCAN, with self-interaction taken out, traps its electron, and the hybrid binds it less than that study does, and by under 0.6 eV if at all, on a structure from that study. It isn't known whether the defect can turn negative.", "Counting from the valence-band top, the study from r²SCAN's energies, in the same gap, has (+1/0) at 2.87 eV. That study's energy at a charge of 0 isn't plain r²SCAN's, whose self-interaction tends to spread a carrier. The trapped electron's energy is taken from its orbital, as calculated in the same structure without that carrier.", "At a charge of +1, it has 2 Sn at 2.36 to 2.39 Å, 1 Ti at 2.37 Å and 1 O at 2.68 Å, where O had 1 Ti at 1.97 Å, 2 Sn at 2.08 Å and 1 O at 2.55 Å.", "With self-interaction taken out, the study in r²SCAN traps an electron 0.40 eV from the conduction-band bottom, at a charge of 0. Methods can differ by half an eV or more on such a carrier, even on one structure.", "At a charge of −1 the extra electrons spread widely from each of the search's usual starting structures that settled in PBEsol, whose conduction band lies too low. So four distorted starting structures were relaxed again at a k-point where that band lies 0.11 eV higher. None gave a settled structure with those electrons localised in the gap. A DX centre isn't ruled out.", "These further numbers aren't settled. A state at a charge of 0 isn't counted, since a carrier is bound less than in r²SCAN with its self-interaction taken out. If it is counted, then by HSE06's own states, at +1 and 0, (+1/0) lies 0.05 eV below the conduction-band bottom.", "No starting structure put a second electron into the first one's distortion, so a state with two may lie lower than any here, which would deepen its level or add one."]}, "run_times": {"this_property": ["Our DFT code, r²SCAN single point (30 atoms, 36 k-points): 18 s on 4 vCPUs (Intel Xeon).", "Our DFT code, HSE06 single point (30 atoms, 36 k-points): 89 s on 16 vCPUs (AMD EPYC).", "Our DFT code, r²SCAN single point with band energies (30 atoms, 50 k-points, bands at 4 k-points): 29 s on 4 vCPUs (Intel Xeon Platinum 8488C).", "Our DFT code, r²SCAN DFPT Γ-point phonons, permittivity and Born charges with their ground state (30 atoms, 48 k-points, further k-points of its own for the field's response): 3.4 min on 16 vCPUs (AMD EPYC).", "pydefect, finite-size charge corrections, 17 runs: 2 to 4 s each on 4 vCPUs, summing to 49 s.", "Its runs, timed or not, include those on the perfect crystal, and the semilocal search for the defect's structures."]}}